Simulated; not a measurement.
{"material": "AlAs₀.₇₅Sb₀.₂₅/Ge on ZnSe₀.₉₃₇₅Te₀.₀₆₂₅(110)", "family": "junctions between semiconductors of different families", "design": {"substrate": "ZnSe0.9375Te0.0625", "face": "110", "first": "AlAs0.75Sb0.25", "second": "Ge"}, "junction": "AlAs₀.₇₅Sb₀.₂₅/Ge on ZnSe₀.₉₃₇₅Te₀.₀₆₂₅(110)", "substrate": "ZnSe0.9375Te0.0625", "face": "110", "method": "VASP. Each layer is strained to the substrate's lattice and relaxed in r²SCAN+rVV10. Its band edges are HSE06's, plus the shift that spin–orbit coupling gives the valence edge in r²SCAN. A superlattice of the two, relaxed in r²SCAN, lines them up. An alloy's conduction edge is the centre of its lowest unfolded valley. Its valence edge comes from the centre of its cell's three top levels, split again by the standard three-band formula, with its parents' calculated splitting under this strain and the cell's own strength of spin–orbit coupling.", "check_against_measurements": {"summary": "Against 14 measured junctions between families, the barrier for holes missed by 0.38 eV on average and by up to 0.75. Ten have germanium or its tin alloy as one side, six of them from one laboratory, and all ten steps came out too large in size. Only two join a III–V to a II–VI, and both came out about 0.2 eV too small. The other two, with silicon and copper chloride, came out 0.6 eV too small, and silicon-rich layers were left out of these rules after that was seen. Ten were measured on (001), where the offset depends on the interface's make-up, and all were calculated on (110). Barriers for electrons missed by 0.34 on average, their changes were no better than predicting none, and the gaps weren't scored.", "properties": {"barrier for holes": {"bar": "missed, with values 0.38 eV off on average against a bar of 0.34, though its error in a change is 0.17 where predicting no change has 0.49", "least_change_taken_as_resolved": "0.65 eV"}}, "failed": {"barrier for electrons": "an error in a change of 0.34 eV, against a bar of 0.17 and 0.33 for predicting no change"}}, "limits": "The atoms are at rest and the interfaces abrupt. Each layer is taken as coherent and uniform, whether or not it could be grown so. This method's gaps are mostly too small, by up to about 0.3 eV in cubic III–V compounds, 0.5 in cubic II–VI ones and 0.9 in ZnO, so it can close a narrow gap that is really open. Real interfaces between families mix and dope each other, which is left out. Against the centre of the top levels in cells of 256 atoms, in r²SCAN without spin–orbit coupling, an alloy's valence edge was mostly within 0.04 eV, but up to 0.12 too low in alloys of very unlike anions, whose highest, partly localised level lay up to 0.18 above it. The small cell also mixes the valleys, so the conduction edge can lie 0.3 eV above the cell's lowest level, and is then uncertain by about 0.1.", "definition": "A barrier is the step in energy that a carrier meets in passing from the first layer into the second, as the mean of the superlattice's two interfaces. For electrons it is the second layer's conduction edge less the first's, and for holes the first layer's valence edge less the second's.", "barriers_eV": {"HSE06": {"electrons": 0.079, "holes": -0.801}, "HSE06 with spin–orbit coupling": {"electrons": 0.079, "holes": -0.78}}, "alignment_as_calculated": "of type II, with electrons in the first layer and holes in the second, whose edges lie 0.56 eV apart (within the method's error of touching), though its smaller barrier is near enough to zero for the method's error to change the type", "first_layer": {"material": "AlAs0.75Sb0.25", "cell": "one special quasirandom structure of 32 atoms", "unstrained_a_by_Vegards_law_A": 5.79, "mean_strain_in_plane_percent": -1.99, "strain_along_growth_axis_percent": 1.35, "mean_tensile_stress_in_plane_GPa": -3.0, "mean_bond_lengths_A": {"Al–As": 2.451, "Al–Sb": 2.6}, "band_gap_eV": {"HSE06": 1.446, "HSE06 with spin–orbit coupling": 1.343}, "HSE06_valleys_above_conduction_edge_eV": {"X": [0.22, 0.18, 0.0], "Δ": [0.33, 0.32, 0.15], "L": [1.09, 1.08, 0.74, 0.75], "Γ": [0.96]}, "splitting_of_top_two_valence_bands_from_its_parents_under_this_strain_eV": 0.144, "small_cells_own_highest_level_above_the_valence_edge_eV": 0.116, "structure_before_relaxing": {"cell_A": [[8.026, 0.0, 0.0], [0.0, 11.35, 0.0], [0.0, 0.0, 8.287]], "symbols": ["Al", "As", "Al", "As", "Al", "As", "Al", "As", "Al", "As", "Al", "As", "Al", "Sb", "Al", "As", "Al", "As", "Al", "As", "Al", "Sb", "Al", "Sb", "Al", "As", "Al", "As", "Al", "Sb", "Al", "As"], "positions_A": [[0.0, 0.0, 1.036], [0.0, 1.419, 3.108], [2.006, 2.838, 3.108], [2.006, 4.256, 1.036], [0.0, 0.0, 5.18], [0.0, 1.419, 7.252], [2.006, 2.838, 7.252], [2.006, 4.256, 5.18], [0.0, 5.675, 1.036], [0.0, 7.094, 3.108], [2.006, 8.512, 3.108], [2.006, 9.931, 1.036], [0.0, 5.675, 5.18], [0.0, 7.094, 7.252], [2.006, 8.512, 7.252], [2.006, 9.931, 5.18], [4.013, 0.0, 1.036], [4.013, 1.419, 3.108], [6.019, 2.838, 3.108], [6.019, 4.256, 1.036], [4.013, 0.0, 5.18], [4.013, 1.419, 7.252], [6.019, 2.838, 7.252], [6.019, 4.256, 5.18], [4.013, 5.675, 1.036], [4.013, 7.094, 3.108], [6.019, 8.512, 3.108], [6.019, 9.931, 1.036], [4.013, 5.675, 5.18], [4.013, 7.094, 7.252], [6.019, 8.512, 7.252], [6.019, 9.931, 5.18]]}, "structure_after_relaxing": {"cell_A": [[8.026, 0.0, 0.0], [0.0, 11.35, 0.0], [0.0, 0.0, 8.299]], "symbols": ["Al", "As", "Al", "As", "Al", "As", "Al", "As", "Al", "As", "Al", "As", "Al", "Sb", "Al", "As", "Al", "As", "Al", "As", "Al", "Sb", "Al", "Sb", "Al", "As", "Al", "As", "Al", "Sb", "Al", "As"], "positions_A": [[0.016, 0.015, 1.06], [0.018, 1.373, 3.097], [1.996, 2.799, 3.104], [1.991, 4.21, 1.087], [-0.0, 0.038, 5.164], [0.026, 1.369, 7.279], [1.913, 2.925, 7.265], [1.987, 4.2, 5.134], [0.007, 5.629, 1.158], [0.015, 7.117, 3.088], [1.992, 8.528, 3.094], [1.986, 9.943, 1.093], [0.099, 5.717, 5.064], [0.014, 7.096, 7.28], [2.007, 8.73, 7.271], [1.987, 9.949, 5.127], [4.0, -0.067, 1.15], [3.991, 1.384, 3.094], [6.023, 2.717, 3.024], [6.034, 4.221, 1.103], [4.014, -0.041, 5.068], [3.999, 1.373, 7.274], [6.125, 2.849, 7.376], [6.029, 4.211, 5.15], [4.006, 5.609, 1.142], [3.997, 7.115, 3.088], [6.033, 8.506, 3.111], [6.04, 9.944, 1.092], [3.906, 5.695, 5.078], [3.997, 7.096, 7.279], [6.018, 8.705, 7.258], [6.04, 9.946, 5.128]]}}, "second_layer": {"material": "Ge", "cell": "four atoms", "unstrained_a_by_Vegards_law_A": 5.65, "mean_strain_in_plane_percent": 0.44, "strain_along_growth_axis_percent": -0.14, "mean_tensile_stress_in_plane_GPa": 0.7, "mean_bond_lengths_A": {"Ge–Ge": 2.453}, "band_gap_eV": {"HSE06": 0.723, "HSE06 with spin–orbit coupling": 0.641}, "HSE06_valleys_above_conduction_edge_eV": {"L": [-0.0, -0.0, 0.06, 0.06], "Γ": [0.06], "Δ": [0.3, 0.3, 0.32], "X": [0.5, 0.5, 0.47]}, "r2SCAN_splitting_of_top_two_valence_bands_eV": 0.031, "structure_before_relaxing": {"cell_A": [[4.013, 0.0, 0.0], [0.0, 5.675, 0.0], [0.0, 0.0, 3.985]], "symbols": ["Ge", "Ge", "Ge", "Ge"], "positions_A": [[0.0, 0.0, 0.996], [0.0, 1.419, 2.988], [2.006, 2.838, 2.988], [2.006, 4.256, 0.996]]}, "structure_after_relaxing": {"cell_A": [[4.013, 0.0, 0.0], [0.0, 5.675, 0.0], [0.0, 0.0, 3.99]], "symbols": ["Ge", "Ge", "Ge", "Ge"], "positions_A": [[-0.0, -0.002, 0.997], [0.0, 1.42, 2.992], [2.006, 2.836, 2.992], [2.006, 4.258, 0.997]]}}, "superlattice_before_relaxing": {"cell_A": [[8.026, 0.0, 0.0], [0.0, 11.35, 0.0], [0.0, 0.0, 32.557]], "symbols": ["Al", "As", "Al", "As", "Al", "As", "Al", "As", "Al", "As", "Al", "As", "Al", "Sb", "Al", "As", "Al", "As", "Al", "As", "Al", "Sb", "Al", "Sb", "Al", "As", "Al", "As", "Al", "Sb", "Al", "As", "Al", "As", "Al", "As", "Al", "As", "Al", "As", "Al", "As", "Al", "As", "Al", "Sb", "Al", "As", "Al", "As", "Al", "As", "Al", "Sb", "Al", "Sb", "Al", "As", "Al", "As", "Al", "Sb", "Al", "As", "Ge", "Ge", "Ge", "Ge", "Ge", "Ge", "Ge", "Ge", "Ge", "Ge", "Ge", "Ge", "Ge", "Ge", "Ge", "Ge", "Ge", "Ge", "Ge", "Ge", "Ge", "Ge", "Ge", "Ge", "Ge", "Ge", "Ge", "Ge", "Ge", "Ge", "Ge", "Ge", "Ge", "Ge", "Ge", "Ge", "Ge", "Ge", "Ge", "Ge", "Ge", "Ge", "Ge", "Ge", "Ge", "Ge", "Ge", "Ge", "Ge", "Ge", "Ge", "Ge", "Ge", "Ge", "Ge", "Ge", "Ge", "Ge", "Ge", "Ge", "Ge", "Ge", "Ge", "Ge"], "positions_A": [[0.016, 0.015, 1.06], [0.018, 1.373, 3.097], [1.996, 2.799, 3.104], [1.991, 4.21, 1.087], [8.025, 0.038, 5.164], [0.026, 1.369, 7.279], [1.913, 2.925, 7.265], [1.987, 4.2, 5.134], [0.007, 5.629, 1.158], [0.015, 7.117, 3.088], [1.992, 8.528, 3.094], [1.986, 9.943, 1.093], [0.099, 5.717, 5.064], [0.014, 7.096, 7.28], [2.007, 8.73, 7.271], [1.987, 9.949, 5.127], [4.0, 11.283, 1.15], [3.991, 1.384, 3.094], [6.023, 2.717, 3.024], [6.034, 4.221, 1.103], [4.014, 11.309, 5.068], [3.999, 1.373, 7.274], [6.125, 2.849, 7.376], [6.029, 4.211, 5.15], [4.006, 5.609, 1.142], [3.997, 7.115, 3.088], [6.033, 8.506, 3.111], [6.04, 9.944, 1.092], [3.906, 5.695, 5.078], [3.997, 7.096, 7.279], [6.018, 8.705, 7.258], [6.04, 9.946, 5.128], [0.016, 0.015, 9.359], [0.018, 1.373, 11.396], [1.996, 2.799, 11.403], [1.991, 4.21, 9.386], [8.025, 0.038, 13.463], [0.026, 1.369, 15.578], [1.913, 2.925, 15.564], [1.987, 4.2, 13.433], [0.007, 5.629, 9.457], [0.015, 7.117, 11.387], [1.992, 8.528, 11.393], [1.986, 9.943, 9.392], [0.099, 5.717, 13.363], [0.014, 7.096, 15.579], [2.007, 8.73, 15.57], [1.987, 9.949, 13.426], [4.0, 11.283, 9.449], [3.991, 1.384, 11.393], [6.023, 2.717, 11.323], [6.034, 4.221, 9.402], [4.014, 11.309, 13.367], [3.999, 1.373, 15.573], [6.125, 2.849, 15.675], [6.029, 4.211, 13.449], [4.006, 5.609, 9.44], [3.997, 7.115, 11.387], [6.033, 8.506, 11.409], [6.04, 9.944, 9.391], [3.906, 5.695, 13.377], [3.997, 7.096, 15.578], [6.018, 8.705, 15.557], [6.04, 9.946, 13.427], [8.026, 11.348, 17.595], [8.026, 1.42, 19.59], [2.006, 2.836, 19.59], [2.006, 4.258, 17.595], [8.026, 11.348, 21.585], [8.026, 1.42, 23.58], [2.006, 2.836, 23.58], [2.006, 4.258, 21.585], [8.026, 11.348, 25.575], [8.026, 1.42, 27.569], [2.006, 2.836, 27.569], [2.006, 4.258, 25.575], [8.026, 11.348, 29.564], [8.026, 1.42, 31.559], [2.006, 2.836, 31.559], [2.006, 4.258, 29.564], [8.026, 5.673, 17.595], [8.026, 7.095, 19.59], [2.006, 8.511, 19.59], [2.006, 9.933, 17.595], [8.026, 5.673, 21.585], [8.026, 7.095, 23.58], [2.006, 8.511, 23.58], [2.006, 9.933, 21.585], [8.026, 5.673, 25.575], [8.026, 7.095, 27.569], [2.006, 8.511, 27.569], [2.006, 9.933, 25.575], [8.026, 5.673, 29.564], [8.026, 7.095, 31.559], [2.006, 8.511, 31.559], [2.006, 9.933, 29.564], [4.013, 11.348, 17.595], [4.013, 1.42, 19.59], [6.019, 2.836, 19.59], [6.019, 4.258, 17.595], [4.013, 11.348, 21.585], [4.013, 1.42, 23.58], [6.019, 2.836, 23.58], [6.019, 4.258, 21.585], [4.013, 11.348, 25.575], [4.013, 1.42, 27.569], [6.019, 2.836, 27.569], [6.019, 4.258, 25.575], [4.013, 11.348, 29.564], [4.013, 1.42, 31.559], [6.019, 2.836, 31.559], [6.019, 4.258, 29.564], [4.013, 5.673, 17.595], [4.013, 7.095, 19.59], [6.019, 8.511, 19.59], [6.019, 9.933, 17.595], [4.013, 5.673, 21.585], [4.013, 7.095, 23.58], [6.019, 8.511, 23.58], [6.019, 9.933, 21.585], [4.013, 5.673, 25.575], [4.013, 7.095, 27.569], [6.019, 8.511, 27.569], [6.019, 9.933, 25.575], [4.013, 5.673, 29.564], [4.013, 7.095, 31.559], [6.019, 8.511, 31.559], [6.019, 9.933, 29.564]]}, "superlattice_after_relaxing": {"cell_A": [[8.026, 0.0, 0.0], [0.0, 11.35, 0.0], [0.0, 0.0, 32.557]], "symbols": ["Al", "As", "Al", "As", "Al", "As", "Al", "As", "Al", "As", "Al", "As", "Al", "Sb", "Al", "As", "Al", "As", "Al", "As", "Al", "Sb", "Al", "Sb", "Al", "As", "Al", "As", "Al", "Sb", "Al", "As", "Al", "As", "Al", "As", "Al", "As", "Al", "As", "Al", "As", "Al", "As", "Al", "Sb", "Al", "As", "Al", "As", "Al", "As", "Al", "Sb", "Al", "Sb", "Al", "As", "Al", "As", "Al", "Sb", "Al", "As", "Ge", "Ge", "Ge", "Ge", "Ge", "Ge", "Ge", "Ge", "Ge", "Ge", "Ge", "Ge", "Ge", "Ge", "Ge", "Ge", "Ge", "Ge", "Ge", "Ge", "Ge", "Ge", "Ge", "Ge", "Ge", "Ge", "Ge", "Ge", "Ge", "Ge", "Ge", "Ge", "Ge", "Ge", "Ge", "Ge", "Ge", "Ge", "Ge", "Ge", "Ge", "Ge", "Ge", "Ge", "Ge", "Ge", "Ge", "Ge", "Ge", "Ge", "Ge", "Ge", "Ge", "Ge", "Ge", "Ge", "Ge", "Ge", "Ge", "Ge", "Ge", "Ge", "Ge", "Ge"], "positions_A": [[0.004, -0.073, 1.054], [0.021, 1.288, 3.088], [2.0, 2.723, 3.078], [2.008, 4.196, 1.098], [8.025, -0.029, 5.154], [0.025, 1.297, 7.257], [1.913, 2.846, 7.225], [1.982, 4.122, 5.102], [0.001, 5.619, 1.046], [0.018, 7.045, 3.041], [1.999, 8.461, 3.075], [2.008, 9.866, 1.054], [0.099, 5.641, 5.014], [0.013, 7.017, 7.234], [2.007, 8.648, 7.226], [1.985, 9.884, 5.098], [4.007, 11.28, 1.019], [3.988, 1.294, 3.038], [6.021, 2.634, 2.959], [6.016, 4.192, 1.061], [4.014, 11.236, 5.026], [4.0, 1.299, 7.233], [6.126, 2.774, 7.325], [6.032, 4.13, 5.089], [4.01, 5.63, 1.066], [3.993, 7.043, 3.082], [6.026, 8.423, 3.11], [6.016, 9.859, 1.095], [3.904, 5.606, 5.048], [3.998, 7.015, 7.242], [6.017, 8.624, 7.216], [6.041, 9.881, 5.104], [0.014, -0.066, 9.321], [0.018, 1.296, 11.351], [1.997, 2.718, 11.335], [1.991, 4.135, 9.333], [8.026, -0.056, 13.405], [0.028, 1.317, 15.5], [1.903, 2.895, 15.503], [1.988, 4.119, 13.351], [0.007, 5.551, 9.413], [0.014, 7.034, 11.349], [1.994, 8.441, 11.329], [1.987, 9.864, 9.34], [0.099, 5.627, 13.326], [0.019, 7.069, 15.524], [2.009, 8.72, 15.523], [1.989, 9.865, 13.346], [4.0, 11.206, 9.408], [3.992, 1.306, 11.355], [6.024, 2.64, 11.266], [6.035, 4.144, 9.349], [4.013, 11.222, 13.328], [4.0, 1.338, 15.525], [6.138, 2.804, 15.651], [6.028, 4.124, 13.397], [4.006, 5.528, 9.399], [3.999, 7.031, 11.345], [6.032, 8.422, 11.34], [6.039, 9.866, 9.337], [3.905, 5.605, 13.331], [3.993, 7.064, 15.508], [6.017, 8.681, 15.488], [6.038, 9.865, 13.337], [8.034, 11.416, 17.659], [8.023, 1.53, 19.626], [2.007, 2.925, 19.624], [1.982, 4.261, 17.572], [8.027, 11.417, 21.601], [8.027, 1.5, 23.601], [2.007, 2.92, 23.618], [2.01, 4.348, 21.621], [8.027, 11.434, 25.606], [8.026, 1.497, 27.609], [2.006, 2.914, 27.626], [2.006, 4.338, 25.624], [8.027, 11.439, 29.615], [8.02, 1.441, 31.658], [2.006, 2.849, 31.575], [2.006, 4.346, 29.623], [8.03, 5.678, 17.752], [8.024, 7.189, 19.658], [2.001, 8.59, 19.612], [1.996, 10.001, 17.611], [8.025, 5.757, 21.642], [8.027, 7.182, 23.629], [2.006, 8.597, 23.626], [2.011, 10.006, 21.618], [8.026, 5.755, 25.618], [8.027, 7.177, 27.608], [2.005, 8.594, 27.621], [2.006, 10.018, 25.623], [8.025, 5.761, 29.6], [8.022, 7.102, 31.639], [2.005, 8.504, 31.557], [2.006, 10.019, 29.621], [4.009, 11.349, 17.77], [4.016, 1.526, 19.665], [6.02, 2.932, 19.665], [6.044, 4.265, 17.626], [4.013, 11.428, 21.635], [4.013, 1.502, 23.626], [6.019, 2.917, 23.633], [6.017, 4.35, 21.65], [4.012, 11.431, 25.617], [4.012, 1.498, 27.609], [6.019, 2.911, 27.619], [6.02, 4.338, 25.627], [4.011, 11.438, 29.605], [4.018, 1.443, 31.636], [6.018, 2.859, 31.545], [6.019, 4.348, 29.602], [4.01, 5.633, 17.707], [4.016, 7.179, 19.612], [6.027, 8.6, 19.593], [6.032, 9.999, 17.571], [4.014, 5.769, 21.623], [4.012, 7.183, 23.621], [6.02, 8.596, 23.621], [6.015, 10.007, 21.61], [4.013, 5.755, 25.613], [4.012, 7.177, 27.607], [6.02, 8.593, 27.625], [6.02, 10.018, 25.622], [4.013, 5.762, 29.603], [4.015, 7.102, 31.647], [6.019, 8.518, 31.573], [6.019, 10.022, 29.626]]}, "run_times": ["r²SCAN+rVV10 relaxation of a strained layer in VASP, 2 runs (4 to 32 atoms): 118 to 1,108 s each on 16 vCPUs (AMD EPYC).", "r²SCAN and HSE06 levels of a strained layer in VASP, 2 runs (4 to 32 atoms): 249 to 716 s each on 16 vCPUs (AMD EPYC, Intel Xeon).", "r²SCAN levels of a strained layer, without and with spin–orbit coupling, in VASP, 2 runs (4 to 32 atoms): 45 to 278 s each on 16 vCPUs (AMD EPYC).", "r²SCAN relaxation of the superlattice in VASP (128 atoms): 1,741 s on 60 vCPUs (AMD EPYC)."]}